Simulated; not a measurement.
{"formula": "Hf4CN3", "space_group": "Pm-3m", "property": "relaxed structure and formation energy", "method": {"name": "r²SCAN", "program": "dft", "known_error": "On compounds other than oxides and halides in our tests, it missed measured formation enthalpies by 0.06 eV per atom and volumes by 1.6% on average. Its competing phases and elements may have used any of our builds. Put on one zero, their energies agreed within 0.13 meV per atom in nine of ten, but about one magnetic run in fifty ended in another state."}, "notes": ["A learned potential took the relaxation's first steps, and DFT finished it. No distortion of lower symmetry was looked for, except any that an order of spins or orbitals brings, so the crystal may be unstable against one.", "The values with spin–orbit coupling rest on a further run, with no atom moved. All the others leave it out.", "The hull is built from a list of measured and predicted phases of these elements, in the same method. Most of those were relaxed by a learned potential and then loosely by DFT, which in a few left the potential's cell as it was.", "In our tests the cohesive energies of 22 transition metals missed by 0.4 eV per atom on average, and a compound carries its elements' errors in proportion.", "The states at the Fermi level are averaged over about 0.1 eV.", "A label such as Hf1 counts that element's sites, in the structure's order.", "The formation energy is relative to hcp Hf, graphite and N₂ molecules."], "values": {"formation_energy_eV_per_atom": -1.73, "energy_above_hull_meV_per_atom": 13, "cohesive_energy_eV_per_atom": 7.66, "band_gap_eV": 0.0, "states_at_fermi_level_per_eV_per_atom": 0.26, "unenhanced_sommerfeld_coefficient_mJ_per_K2_per_mol_of_atoms": 0.61, "density_g_per_cm3": 13.5, "volume_Å3_per_atom": 11.8, "magnetic_order": "none", "formation_energy_with_spin_orbit_eV_per_atom": -1.726, "band_gap_with_spin_orbit_eV": 0.0, "states_at_fermi_level_with_spin_orbit_per_eV_per_atom": 0.26, "dimensions_of_bonding": 3, "is_polar": false, "nearest_neighbours_Å": {"Hf–C": 2.28, "Hf–N": 2.28}, "neighbours": {"Hf1": "6 N at 2.28 Å and 12 Hf at 3.22 Å [HfN₆ octahedron]", "Hf2": "2 C at 2.28 Å, 4 N at 2.28 Å and 12 Hf at 3.22 Å [HfC₂N₄ octahedron]", "C": "6 Hf at 2.28 Å", "N": "6 Hf at 2.28 Å"}, "lowest_mixture_of_other_formulas": [{"formula": "HfN", "space_group": "P6_3/mmc", "share_of_atoms": 0.5, "formation_energy_eV_per_atom": -1.918, "structure_is_from": "OQMD"}, {"formula": "Hf2CN", "space_group": "I4_1/amd", "share_of_atoms": 0.5, "formation_energy_eV_per_atom": -1.568, "structure_is_from": "our own calculations"}], "energy_above_that_mixture_meV_per_atom": 13}, "structure": {"cell": {"a": 4.554}, "sites": [["Hf", "1a", 0, 0, 0], ["Hf", "3c", 0, 0.5, 0.5], ["C", "1b", 0.5, 0.5, 0.5], ["N", "3d", 0.5, 0, 0]], "relaxed_in": "r²SCAN", "before_relaxation": {"source": "a calculated one from the Alexandria database", "space_group": "Pm-3m", "cell": {"a": 4.564}, "sites": [["Hf", "1a", 0, 0, 0], ["Hf", "3c", 0, 0.5, 0.5], ["C", "1b", 0.5, 0.5, 0.5], ["N", "3d", 0.5, 0, 0]]}}, "notes_on_the_results": {"notes": ["Through its 6 N, Hf1 shares edges with 12 Hf, and corners with 6 Hf (Hf–N–Hf 180°). Through its 2 C and 4 N, Hf2 shares edges with 12 Hf, and corners with 6 Hf (Hf–C/N–Hf 180°).", "The HfN in the mixture lies 39 meV per atom below a measured form, which is in space group Fm-3m (COD 1539063).", "Another structure of this formula, one from the Materials Project in space group R-3m, lies 10 meV per atom above the crystal.", "The relaxed crystal is itself among the listed phases, one from Alexandria.", "No lower state came from starting with parallel spins."]}, "run_times": {"relaxation_and_ground_state": ["The learned potential PET-MAD, first guess at the structure, which DFT may not use (8 atoms): 13 s on 4 vCPUs (AMD EPYC).", "r²SCAN single point, 5 runs (8 atoms): from 5 s (500 k-points, light settings) to 10 s (11×11×11 k-mesh) on 4 vCPUs (AMD EPYC), summing to 39 s.", "r²SCAN relaxation (8 atoms, 500 k-points, 5 steps): 9 s on 4 vCPUs (AMD EPYC).", "r²SCAN single point with band energies (8 atoms, 500 k-points, bands at 91 k-points): 9 s on 4 vCPUs (AMD EPYC).", "r²SCAN single point with density of states (8 atoms, 256 k-points, 2,048-point k-mesh for the density of states): 7 s on 4 vCPUs (AMD EPYC).", "r²SCAN+SOC single point with density of states (8 atoms, 256 k-points, 2,048-point k-mesh for the density of states): 9 s on 16 vCPUs (AMD EPYC).", "Together these used 7.5 vCPU-minutes."]}}